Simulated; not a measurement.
{"material": "amorphous SiO₂/largely crystalline HfO₂ with an oxide layer of 75% Ba and 25% Gd", "family": "dipole layers between amorphous silica and largely crystalline hafnia", "design": {"dopant": "Gd", "codopant": "Ba", "share": 75}, "added_cations_1e14_per_cm2": {"Ba": 5.44, "Gd": 1.81}, "method": "Learned potentials made this structure. NEP89 quenched the two films, and PET-MAD relaxed them, and then, with every mass set to 25 u, melted the middle of the stack at 5000 K, held it at 3200 K for 4.5 ps, cooled it to 1400 K in 9 ps and then to 100 K, and relaxed it. r²SCAN in VASP at 420 eV (PAW, Γ point, dipole correction) then relaxed it for up to 12 steps, towards 0.12 eV/Å. Atoms tagged 0 stayed where the potentials put them, and those tagged 2 moved as one body. A threshold shift is the vacuum step of a blank, which is the same stack with a layer of HfO₂, less this stack's. The learned potential is poor for open 4f shells, so it melted Y in place of Gd, and only the DFT relaxation tells the two apart. There Gd is trivalent, with its 4f electrons held in the core, so their levels are left out of the gap. Our DFT code has no PAW file of Eu, Gd or Yb with 4f in the core, so VASP calculated these cells. The undoped ones are our DFT code's.", "check_against_measurements": "This method missed its check: for six elements, differences between mean shifts were 0.32 V off, where 0.25 was allowed and predicting no change gives 0.44. That supports a large change's direction, and not its size. The other quantities are unchecked. No measured shift was compared for Ba. Measured with Gd alone, in other stacks: about −0.35 V from a cap of unknown dose, though +0.11 V without the gate's silicon overlayer (Caraveo-Frescas et al., Applied Physics Letters, 2012).", "limits": "There is no silicon channel, gate metal or fixed charge, and the layer was put at the interface by hand. The potentials have no explicit long-range electrostatics. PET-MAD's energies favour large dipoles more than r²SCAN's do, so it probably exaggerates differences between layers. The slab's free faces can set its gap. The melt's height is fixed by an assumed volume for each oxide, which the added thickness mostly repeats.", "note": "This is one small glass. Its step scatters from glass to glass by 0.6 to 1.2 V, depending on the layer, so only the mean of many is a prediction. A state's shares are of its weight inside VASP's PAW spheres, and another division would give other shares.", "zero_of_the_shifts": "The blank only adds HfO₂ to HfO₂, which should shift nothing, yet its vacuum step lies 0.26 ± 0.05 V from that of the stack with no layer, for an unknown cause. So the zero of these shifts is unsure by about that much, and those from the blank were mostly more negative than the measured ones.", "threshold_shift_of_all_cells_V": {"mean": -1.005, "standard_error": 0.079, "cells": 126, "mean_from_the_stack_with_no_layer": -0.74}, "r2SCAN": {"vacuum_step_hafnia_less_silica_eV": -0.86, "slab_gap_eV": 3.97, "highest_filled_state_shares": {"O": 0.96, "Si": 0.02, "Hf": 0.0, "Ba": 0.01, "Gd": 0.01}, "lowest_empty_state_shares": {"O": 0.14, "Si": 0.0, "Hf": 0.86, "Ba": 0.0, "Gd": 0.0}, "threshold_shift_V": -0.436, "largest_force_left_eV_per_angstrom": 0.248, "dopants": {"Ba": {"effective_coordination_number": 5.01, "oxygen_bond_angstrom": 2.707, "share_of_its_oxygens_on_Si": 0.6, "share_of_its_oxygens_on_Hf": 0.52}, "Gd": {"effective_coordination_number": 5.0, "oxygen_bond_angstrom": 2.267, "share_of_its_oxygens_on_Si": 0.7, "share_of_its_oxygens_on_Hf": 0.3}}, "Si_O_Si_bridges": 41, "oxygens_on_one_Si": 14, "O_O_bonds": 0}, "structure_from_the_learned_potentials": {"cell_angstrom": [10.5, 10.5, 30.0], "elements": "O O Si O O O O Si O O O Si O O O Si O Si Si O O O O O O O Si O Si Si O O O Si O O Si O Si O Si O O O O Si O O Si O Si O O O O Si O O Si O O Si Si O O Si Si O Si Si O O O O Hf O O O O O O O O O Hf Hf O Hf Hf O O Hf O Hf O O O Hf O Hf Hf O O O O O O Hf Hf O O O Hf Hf O O Hf O Hf O O Hf O O O Hf O O O O Hf Hf O Hf O O O Hf O O O O Hf Hf Ba O O O Ba Ba O O O Ba O Gd O Gd Ba O Ba", "tags": "10001001100001100100101100100110101011111001100111110011100001001111001122121112221222121112211211212121222122111212121122221221111222112111212111111111111111111", "positions_angstrom": [[6.396, 9.467, 9.954], [10.329, 9.98, 5.627], [3.38, 1.358, 6.33], [6.757, 5.049, 8.524], [0.703, 9.342, 10.166], [6.169, 8.656, 5.827], [4.841, 9.188, 8.009], [2.361, 9.356, 15.893], [5.568, 4.918, 13.649], [3.032, 5.545, 5.402], [8.821, 7.913, 5.703], [7.364, 7.682, 6.371], [7.902, 3.769, 6.555], [7.703, 7.344, 10.375], [2.657, 2.481, 10.327], [0.332, 0.782, 6.446], [10.494, 8.426, 7.736], [3.926, 2.172, 9.38], [10.331, 9.633, 8.825], [9.469, 2.91, 8.551], [8.996, 4.955, 10.371], [4.723, 3.605, 9.151], [5.653, 5.324, 10.94], [4.802, 0.912, 9.934], [10.488, 4.592, 6.847], [1.016, 7.548, 5.436], [9.955, 3.753, 9.845], [3.54, 8.05, 6.065], [9.413, 3.357, 6.991], [6.048, 5.986, 12.44], [0.362, 3.452, 14.581], [0.295, 0.471, 8.049], [10.36, 5.756, 13.341], [10.304, 8.426, 6.105], [3.15, 0.241, 16.03], [1.853, 0.997, 6.01], [0.472, 8.381, 11.479], [7.704, 6.05, 12.459], [2.342, 2.687, 11.937], [7.936, 1.208, 12.44], [10.424, 4.187, 13.183], [9.912, 2.078, 6.123], [6.963, 6.157, 6.067], [3.64, 3.582, 12.431], [0.84, 4.569, 9.332], [3.625, 4.202, 6.168], [1.872, 6.428, 7.568], [10.262, 8.952, 12.804], [7.598, 8.588, 9.387], [3.805, 9.027, 10.384], [6.135, 4.217, 9.835], [10.11, 7.096, 10.976], [3.558, 1.579, 7.937], [3.666, 2.724, 5.479], [1.064, 3.741, 12.071], [4.878, 9.801, 9.531], [2.135, 1.309, 12.689], [4.324, 0.111, 5.863], [2.386, 6.914, 6.084], [5.187, 4.408, 6.536], [7.48, 7.823, 7.97], [8.689, 6.35, 11.16], [4.714, 9.126, 6.408], [2.556, 3.998, 7.392], [1.866, 7.798, 12.067], [8.259, 2.556, 11.726], [4.22, 3.939, 13.92], [9.684, 2.507, 10.856], [6.7, 4.818, 6.913], [1.29, 4.928, 7.804], [8.896, 3.583, 12.925], [8.799, 9.662, 9.295], [6.467, 5.732, 24.533], [1.217, 8.486, 22.773], [2.976, 3.619, 19.167], [1.209, 5.758, 22.582], [7.942, 6.644, 18.383], [1.346, 9.722, 18.93], [8.251, 4.099, 19.033], [4.721, 8.488, 22.761], [4.719, 0.513, 22.576], [6.467, 0.482, 24.529], [6.561, 7.088, 20.494], [2.964, 5.733, 24.527], [9.97, 9.606, 23.07], [8.215, 1.769, 24.166], [3.002, 4.662, 20.947], [8.216, 7.018, 24.163], [1.018, 0.446, 20.394], [4.392, 2.117, 19.229], [1.296, 4.878, 18.884], [4.717, 1.77, 24.16], [4.716, 3.236, 22.771], [4.954, 0.539, 20.444], [6.417, 4.593, 20.896], [9.967, 8.171, 24.598], [6.442, 9.774, 20.995], [8.218, 0.188, 20.37], [6.465, 8.173, 24.585], [4.8, 6.082, 20.429], [4.717, 7.023, 24.155], [0.749, 9.356, 15.587], [6.465, 2.923, 24.594], [6.356, 2.893, 17.25], [1.213, 3.234, 22.77], [9.964, 5.729, 24.533], [8.223, 8.483, 22.773], [1.364, 4.333, 16.08], [9.962, 4.352, 23.063], [9.963, 2.921, 24.591], [6.435, 8.104, 16.609], [9.673, 1.492, 19.715], [8.215, 5.897, 20.253], [2.963, 4.354, 23.063], [2.764, 7.248, 20.388], [2.97, 8.172, 24.584], [3.18, 8.753, 19.058], [9.97, 0.48, 24.542], [10.203, 3.352, 19.166], [9.992, 6.985, 20.153], [2.964, 2.922, 24.59], [2.97, 9.605, 23.059], [8.222, 0.507, 22.585], [4.718, 5.758, 22.578], [10.044, 4.509, 20.911], [1.215, 1.769, 24.162], [2.971, 0.481, 24.527], [2.85, 3.346, 17.16], [6.741, 1.664, 20.206], [8.026, 9.6, 18.76], [6.324, 3.322, 19.174], [6.467, 4.354, 23.065], [8.213, 3.229, 22.77], [1.214, 7.02, 24.162], [9.956, 9.796, 21.008], [2.673, 8.351, 17.169], [8.214, 5.757, 22.581], [1.147, 6.025, 20.553], [4.755, 4.695, 18.937], [3.04, 10.148, 20.825], [1.212, 0.511, 22.581], [3.059, 4.744, 14.766], [6.473, 9.605, 23.06], [6.563, 8.197, 18.49], [10.23, 0.782, 13.715], [10.302, 3.483, 17.188], [4.67, 7.303, 18.754], [4.719, 2.642, 14.706], [8.136, 4.442, 16.147], [4.117, 9.868, 12.776], [7.062, 3.166, 10.679], [2.94, 8.462, 14.636], [5.172, 7.289, 12.623], [3.299, 6.569, 10.494], [1.544, 2.313, 19.76], [0.935, 7.472, 14.146], [4.863, 9.888, 18.814], [4.423, 1.87, 16.639], [10.076, 8.178, 17.714], [0.757, 6.169, 16.045], [4.526, 6.817, 15.846]]}, "structure_after_r2SCAN": {"cell_angstrom": [10.5, 10.5, 30.0], "elements": "O O Si O O O O Si O O O Si O O O Si O Si Si O O O O O O O Si O Si Si O O O Si O O Si O Si O Si O O O O Si O O Si O Si O O O O Si O O Si O O Si Si O O Si Si O Si Si O O O O Hf O O O O O O O O O Hf Hf O Hf Hf O O Hf O Hf O O O Hf O Hf Hf O O O O O O Hf Hf O O O Hf Hf O O Hf O Hf O O Hf O O O Hf O O O O Hf Hf O Hf O O O Hf O O O O Hf Hf Ba O O O Ba Ba O O O Ba O Gd O Gd Ba O Ba", "tags": "10001001100001100100101100100110101011111001100111110011100001001111001122121112221222121112211211212121222122111212121122221221111222112111212111111111111111111", "positions_angstrom": [[6.394, 9.484, 9.942], [10.329, 9.98, 5.627], [3.38, 1.358, 6.33], [6.757, 5.049, 8.524], [0.675, 9.363, 10.187], [6.169, 8.656, 5.827], [4.841, 9.188, 8.009], [2.701, 9.447, 15.954], [5.686, 4.911, 13.572], [3.032, 5.545, 5.402], [8.821, 7.913, 5.703], [7.364, 7.682, 6.371], [7.902, 3.769, 6.555], [7.792, 7.42, 10.376], [2.651, 2.512, 10.341], [0.332, 0.782, 6.446], [10.494, 8.426, 7.736], [3.91, 2.174, 9.386], [10.331, 9.633, 8.825], [9.469, 2.91, 8.551], [9.041, 5.034, 10.299], [4.723, 3.605, 9.151], [5.664, 5.394, 10.907], [4.756, 0.894, 9.949], [10.488, 4.592, 6.847], [1.016, 7.548, 5.436], [9.962, 3.781, 9.83], [3.54, 8.05, 6.065], [9.413, 3.357, 6.991], [6.116, 6.017, 12.407], [0.548, 3.582, 14.653], [0.295, 0.471, 8.049], [10.443, 5.872, 13.492], [10.304, 8.426, 6.105], [3.508, 0.319, 16.08], [1.853, 0.997, 6.01], [0.507, 8.459, 11.55], [7.764, 6.071, 12.414], [2.355, 2.758, 11.951], [7.968, 1.352, 12.567], [10.541, 4.307, 13.27], [9.912, 2.078, 6.123], [6.963, 6.157, 6.067], [3.702, 3.596, 12.422], [0.863, 4.559, 9.329], [3.625, 4.202, 6.168], [1.872, 6.428, 7.568], [10.354, 9.064, 12.889], [7.608, 8.626, 9.365], [3.82, 8.971, 10.386], [6.139, 4.238, 9.845], [10.186, 7.126, 11.092], [3.558, 1.579, 7.937], [3.666, 2.724, 5.479], [1.139, 3.882, 12.101], [4.867, 9.781, 9.532], [2.105, 1.398, 12.73], [4.324, 0.111, 5.863], [2.386, 6.914, 6.084], [5.187, 4.408, 6.536], [7.48, 7.823, 7.97], [8.752, 6.397, 11.14], [4.714, 9.126, 6.408], [2.556, 3.998, 7.392], [1.939, 7.923, 12.11], [8.318, 2.67, 11.804], [4.359, 3.957, 13.882], [9.714, 2.579, 10.888], [6.7, 4.818, 6.913], [1.29, 4.928, 7.804], [9.037, 3.688, 12.965], [8.786, 9.717, 9.235], [6.969, 5.918, 24.551], [1.718, 8.672, 22.79], [3.442, 3.803, 19.183], [1.71, 5.944, 22.599], [8.482, 6.78, 18.438], [1.872, 9.978, 18.927], [8.725, 4.246, 19.108], [5.222, 8.674, 22.779], [5.221, 0.698, 22.594], [6.969, 0.668, 24.546], [7.055, 7.221, 20.478], [3.466, 5.919, 24.545], [10.471, 9.792, 23.088], [8.717, 1.954, 24.183], [3.487, 4.843, 20.972], [8.717, 7.203, 24.181], [1.516, 0.63, 20.429], [4.862, 2.325, 19.334], [1.753, 5.022, 18.927], [5.218, 1.956, 24.177], [5.217, 3.422, 22.788], [5.455, 0.696, 20.453], [6.881, 4.751, 20.929], [10.468, 8.356, 24.615], [6.935, 9.939, 21.023], [8.707, 0.32, 20.382], [6.966, 8.359, 24.602], [5.273, 6.249, 20.455], [5.218, 7.208, 24.172], [1.08, 9.482, 15.688], [6.966, 3.109, 24.612], [6.751, 3.129, 17.278], [1.714, 3.419, 22.788], [10.466, 5.914, 24.551], [8.724, 8.668, 22.79], [1.684, 4.407, 16.118], [10.464, 4.538, 23.081], [10.465, 3.107, 24.608], [6.92, 8.014, 16.622], [10.168, 1.626, 19.766], [8.712, 6.025, 20.311], [3.465, 4.54, 23.081], [3.212, 7.42, 20.379], [3.472, 8.358, 24.602], [3.66, 8.935, 19.072], [10.472, 0.666, 24.56], [10.675, 3.483, 19.235], [10.472, 7.12, 20.241], [3.466, 3.108, 24.608], [3.471, 9.791, 23.077], [8.724, 0.693, 22.603], [5.22, 5.943, 22.595], [10.534, 4.661, 20.958], [1.717, 1.955, 24.18], [3.473, 0.667, 24.544], [3.269, 3.5, 17.193], [7.246, 1.783, 20.139], [8.471, 9.733, 18.768], [6.777, 3.486, 19.198], [6.968, 4.54, 23.082], [8.715, 3.415, 22.788], [1.715, 7.205, 24.179], [10.46, 9.956, 21.023], [3.071, 8.44, 17.22], [8.716, 5.943, 22.599], [1.638, 6.167, 20.583], [5.214, 4.888, 18.963], [3.546, 10.286, 20.857], [1.714, 0.696, 22.599], [3.265, 4.824, 14.749], [6.975, 9.791, 23.077], [7.056, 8.276, 18.494], [10.237, 0.887, 13.85], [10.737, 3.551, 17.28], [5.154, 7.504, 18.814], [4.85, 2.655, 14.666], [8.631, 4.866, 16.353], [4.136, 9.964, 12.729], [7.1, 3.256, 10.746], [3.211, 8.542, 14.674], [5.256, 7.319, 12.667], [3.252, 6.521, 10.578], [2.029, 2.49, 19.802], [1.137, 7.593, 14.232], [5.327, 10.087, 18.804], [4.827, 1.971, 16.671], [10.579, 8.35, 17.873], [1.028, 6.221, 16.122], [4.886, 6.907, 15.758]]}, "run_times": ["melt and quench of 2 cells with the learned potential PET-MAD, 64 runs (161 atoms): 1,948 to 7,378 s each on 4 vCPUs (AMD EPYC, Intel Xeon).", "r²SCAN relaxation in VASP, 126 runs (161 atoms): 1,208 to 7,001 s each on 16 vCPUs (AMD EPYC, Intel Xeon).", "HSE06 single point in VASP, 4 runs (161 atoms): 1,937 to 2,268 s each on 16 vCPUs (AMD EPYC)."]}